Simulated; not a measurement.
{"formula": "SrLa2O4", "space_group": "Pnma", "property": "phonon spectrum", "method": {"name": "harmonic phonons by finite displacements in r²SCAN", "program": "The DFT code for the forces and phonopy 4.13 for the interpolation, with our own scripts for the force constants and sums", "known_error": "In our tests of r²SCAN on insulators without moments, the highest optical frequency at Γ, without any longitudinal shift, was typically 1.3% from the measured one (91 crystals) and the entropy at 298 K 1.2% (62), with nine in ten within about 6 and 4%, but one soft polar mode was 30% too low."}, "notes": ["The force constants are from frozen waves at 8 distinct wavevectors, on a superlattice that is at least 7 Å across.", "The LO–TO splitting is from Born charges and ε∞ found by perturbation theory with r²SCAN.", "The optical frequencies at Γ are without the shift of the longitudinal modes.", "On a superlattice under 10 Å across the displacements may be off by 5% or more, since it has few of the long waves on which they rest.", "The sums over the modes are given whether or not the crystal survives to each temperature, and leave out anharmonicity and thermal expansion.", "An instability between the calculated wavevectors could be missed, as could a weak one to a uniform strain.", "The Debye temperature is that of a Debye spectrum with the same mean frequency, and can lie far from the usual one, which rests on the sound waves.", "The dispersion's lines are in the reciprocal axes of the conventional cell, and run from Γ up to the wave that doubles the primitive cell. A point with * is interpolated, which is least sure for the lowest branches, and can make a real mode imaginary. At ζ = 0 the longitudinal modes have their shift for that direction. On a superlattice under 10 Å across, a low mode with * can be off by half or more, as one was in our test of HfVGe.", "Wavevectors q are in the reciprocal axes of the conventional cell.", "The remaining notes are on the crystal's structure and ground state.", "The gap in r²SCAN is typically 20 to 30% too narrow, by our tests."], "caution": "The crystal's structure or ground state is in some doubt; see the notes after the results.", "structure": {"cell": {"a": 10.286, "b": 3.671, "c": 12.36}, "sites": [["Sr", "4c", 0.2572, 0.25, 0.1451], ["La", "4c", 0.063, 0.25, 0.8801], ["La", "4c", 0.1008, 0.25, 0.3923], ["O", "4c", 0.0173, 0.25, 0.2111], ["O", "4c", 0.0615, 0.25, 0.5855], ["O", "4c", 0.2722, 0.25, 0.805], ["O", "4c", 0.3513, 0.25, 0.5084]], "relaxed_in": "r²SCAN", "starting_structure": "a calculated one from the Alexandria database"}, "values": {"has_imaginary_modes": false, "highest_frequency_cm-1": 568, "optical_frequencies_at_gamma_cm-1": [51, 54, 56, 60, 63, 63, 64, 71, 76, 76, 78, 85, 86, 87, 89, 94, 100, 103, 110, 111, 118, 127, 127, 138, 139, 141, 143, 146, 156, 158, 170, 174, 179, 184, 187, 188, 191, 194, 203, 204, 207, 209, 209, 210, 216, 220, 228, 230, 231, 232, 245, 249, 256, 261, 269, 279, 280, 282, 290, 303, 320, 350, 354, 356, 363, 370, 389, 389, 390, 390, 402, 408, 428, 428, 472, 487, 502, 531, 544, 548, 559], "highest_longitudinal_frequency_at_gamma_cm-1": 568, "frequencies_at_zone_boundary_cm-1": {"q = (0, 0, 1/2)": [34, 34, 36, 36, 58, 58, 62, 62, 67, 67, 68, 68, 77, 77, 79, 79, 88, 88, 89, 89, 107, 107, 119, 119, 124, 124, 137, 137, 152, 152, 160, 160, 162, 162, 175, 175, 185, 185, 190, 190, 202, 202, 206, 206, 208, 208, 211, 211, 225, 225, 232, 232, 252, 252, 252, 252, 277, 277, 281, 281, 294, 294, 330, 330, 353, 353, 367, 367, 389, 389, 390, 390, 414, 414, 419, 419, 464, 464, 510, 510, 540, 540, 564, 564], "q = (1/2, 0, 0)": [40, 40, 40, 40, 56, 56, 61, 61, 63, 63, 74, 74, 78, 78, 90, 90, 93, 93, 95, 95, 106, 106, 116, 116, 120, 120, 138, 138, 144, 144, 157, 157, 159, 159, 178, 178, 182, 182, 189, 189, 194, 194, 203, 203, 209, 209, 227, 227, 232, 232, 239, 239, 252, 252, 264, 264, 272, 272, 276, 276, 281, 281, 320, 320, 359, 359, 364, 364, 389, 389, 390, 390, 403, 403, 427, 427, 478, 478, 507, 507, 542, 542, 553, 553], "q = (1/2, 0, 1/2)": [49, 49, 50, 50, 51, 51, 54, 54, 63, 63, 72, 72, 73, 73, 89, 89, 96, 96, 104, 104, 106, 106, 107, 107, 119, 119, 123, 123, 157, 157, 158, 158, 161, 161, 177, 177, 185, 185, 190, 190, 200, 200, 202, 202, 209, 209, 226, 226, 230, 230, 233, 233, 251, 251, 265, 265, 267, 267, 281, 281, 283, 283, 326, 326, 353, 353, 364, 364, 389, 389, 390, 390, 412, 412, 418, 418, 474, 474, 510, 510, 544, 544, 554, 554], "q = (0, 1/2, 1/2)": [63, 63, 72, 72, 89, 89, 95, 95, 97, 97, 98, 98, 104, 104, 111, 111, 117, 117, 121, 121, 136, 136, 144, 144, 146, 146, 150, 150, 154, 154, 174, 174, 183, 183, 184, 184, 196, 196, 203, 203, 211, 211, 216, 216, 234, 234, 237, 237, 244, 244, 246, 246, 278, 278, 284, 284, 289, 289, 297, 297, 321, 321, 321, 321, 332, 332, 333, 333, 342, 342, 354, 354, 361, 361, 400, 400, 475, 475, 488, 488, 510, 510, 531, 531], "q = (0, 1/2, 0)": [66, 66, 74, 74, 86, 86, 93, 93, 96, 96, 96, 96, 107, 107, 110, 110, 115, 115, 124, 124, 140, 140, 140, 140, 147, 147, 150, 150, 153, 153, 176, 176, 178, 178, 184, 184, 197, 197, 203, 203, 211, 211, 216, 216, 236, 236, 240, 240, 245, 245, 247, 247, 274, 274, 276, 276, 297, 297, 304, 304, 306, 306, 324, 324, 326, 326, 340, 340, 345, 345, 354, 354, 360, 360, 400, 400, 476, 476, 489, 489, 510, 510, 530, 530], "q = (1/2, 1/2, 0)": [68, 68, 68, 68, 87, 87, 87, 87, 96, 96, 96, 96, 112, 112, 112, 112, 123, 123, 123, 123, 137, 137, 137, 137, 150, 150, 150, 150, 161, 161, 161, 161, 186, 186, 186, 186, 200, 200, 200, 200, 213, 213, 213, 213, 240, 240, 240, 240, 247, 247, 247, 247, 269, 269, 269, 269, 303, 303, 303, 303, 321, 321, 321, 321, 326, 326, 326, 326, 356, 356, 356, 356, 374, 374, 374, 374, 482, 482, 482, 482, 522, 522, 522, 522], "q = (1/2, 1/2, 1/2)": [69, 69, 69, 69, 85, 85, 85, 85, 102, 102, 102, 102, 111, 111, 111, 111, 119, 119, 119, 119, 136, 136, 136, 136, 150, 150, 150, 150, 163, 163, 163, 163, 186, 186, 186, 186, 201, 201, 201, 201, 212, 212, 212, 212, 240, 240, 240, 240, 246, 246, 246, 246, 274, 274, 274, 274, 296, 296, 296, 296, 324, 324, 324, 324, 327, 327, 327, 327, 356, 356, 356, 356, 374, 374, 374, 374, 482, 482, 482, 482, 522, 522, 522, 522]}, "dispersion_cm-1": {"(ζ, 0, 0)": {"ζ = 0": [0, 0, 0, 51, 54, 56, 63, 63, 63, 64, 71, 76, 76, 78, 85, 86, 89, 89, 94, 100, 103, 110, 111, 118, 127, 127, 139, 141, 143, 146, 148, 158, 160, 170, 174, 179, 184, 187, 188, 191, 196, 203, 204, 207, 209, 210, 216, 220, 228, 230, 231, 232, 244, 249, 256, 261, 269, 279, 280, 282, 284, 303, 320, 321, 350, 353, 363, 370, 389, 389, 389, 390, 402, 408, 428, 428, 469, 487, 502, 511, 540, 544, 548, 559], "ζ = 1/4*": [21, 21, 33, 53, 54, 56, 58, 63, 65, 67, 68, 77, 78, 80, 84, 85, 90, 94, 96, 102, 102, 109, 110, 111, 125, 134, 136, 137, 144, 145, 154, 158, 158, 166, 177, 178, 181, 188, 188, 189, 191, 203, 203, 205, 208, 209, 223, 224, 229, 231, 231, 243, 245, 250, 255, 265, 269, 279, 280, 281, 282, 291, 320, 320, 354, 357, 363, 368, 389, 389, 390, 390, 402, 406, 427, 427, 472, 484, 504, 510, 540, 543, 550, 557], "ζ = 1/2": [40, 40, 40, 40, 56, 56, 61, 61, 63, 63, 74, 74, 78, 78, 90, 90, 93, 93, 95, 95, 106, 106, 116, 116, 120, 120, 138, 138, 144, 144, 157, 157, 159, 159, 178, 178, 182, 182, 189, 189, 194, 194, 203, 203, 209, 209, 227, 227, 232, 232, 239, 239, 252, 252, 264, 264, 272, 272, 276, 276, 281, 281, 320, 320, 359, 359, 364, 364, 389, 389, 390, 390, 403, 403, 427, 427, 478, 478, 507, 507, 542, 542, 553, 553]}, "(0, ζ, 0)": {"ζ = 0": [0, 0, 0, 51, 54, 56, 60, 63, 63, 68, 71, 76, 76, 78, 85, 86, 87, 89, 96, 100, 103, 110, 111, 118, 127, 127, 138, 139, 141, 143, 146, 156, 158, 170, 174, 179, 184, 187, 191, 194, 200, 203, 204, 209, 209, 210, 216, 220, 228, 230, 231, 232, 245, 249, 255, 261, 269, 279, 280, 282, 290, 303, 320, 350, 353, 353, 356, 363, 370, 389, 389, 389, 402, 408, 428, 428, 472, 487, 502, 531, 537, 544, 548, 559], "ζ = 1/4*": [50, 55, 62, 64, 65, 69, 74, 77, 85, 85, 90, 95, 99, 102, 107, 113, 113, 116, 120, 124, 126, 134, 137, 142, 144, 145, 146, 147, 152, 153, 154, 157, 164, 169, 170, 178, 181, 186, 188, 189, 197, 200, 202, 216, 233, 233, 237, 240, 256, 257, 257, 266, 267, 269, 273, 276, 278, 287, 291, 291, 297, 306, 320, 326, 341, 344, 344, 355, 361, 372, 378, 385, 387, 389, 394, 404, 477, 494, 494, 506, 507, 508, 520, 527], "ζ = 1/2": [66, 66, 74, 74, 86, 86, 93, 93, 96, 96, 96, 96, 107, 107, 110, 110, 115, 115, 124, 124, 140, 140, 140, 140, 147, 147, 150, 150, 153, 153, 176, 176, 178, 178, 184, 184, 197, 197, 203, 203, 211, 211, 216, 216, 236, 236, 240, 240, 245, 245, 247, 247, 274, 274, 276, 276, 297, 297, 304, 304, 306, 306, 324, 324, 326, 326, 340, 340, 345, 345, 354, 354, 360, 360, 400, 400, 476, 476, 489, 489, 510, 510, 530, 530]}, "(0, 0, ζ)": {"ζ = 0": [0, 0, 0, 51, 54, 56, 60, 63, 64, 67, 71, 76, 76, 78, 86, 87, 87, 89, 94, 100, 103, 110, 111, 123, 127, 127, 138, 139, 141, 143, 153, 156, 158, 174, 174, 179, 185, 187, 188, 191, 194, 203, 204, 207, 209, 209, 210, 218, 220, 228, 230, 231, 245, 249, 256, 261, 269, 279, 280, 282, 290, 303, 320, 350, 353, 356, 361, 363, 389, 389, 389, 390, 402, 405, 428, 428, 458, 472, 502, 515, 531, 548, 559, 568], "ζ = 1/4*": [18, 19, 31, 47, 49, 56, 60, 61, 66, 70, 72, 73, 76, 77, 83, 83, 84, 88, 92, 99, 103, 109, 113, 121, 123, 127, 133, 145, 146, 149, 157, 157, 157, 171, 174, 177, 184, 186, 189, 191, 199, 203, 203, 207, 209, 209, 209, 215, 222, 227, 231, 232, 247, 250, 255, 258, 272, 279, 281, 282, 291, 299, 323, 341, 353, 355, 365, 366, 389, 389, 390, 390, 405, 410, 423, 427, 460, 469, 505, 514, 534, 546, 561, 567], "ζ = 1/2": [34, 34, 36, 36, 58, 58, 62, 62, 67, 67, 68, 68, 77, 77, 79, 79, 88, 88, 89, 89, 107, 107, 119, 119, 124, 124, 137, 137, 152, 152, 160, 160, 162, 162, 175, 175, 185, 185, 190, 190, 202, 202, 206, 206, 208, 208, 211, 211, 225, 225, 232, 232, 252, 252, 252, 252, 277, 277, 281, 281, 294, 294, 330, 330, 353, 353, 367, 367, 389, 389, 390, 390, 414, 414, 419, 419, 464, 464, 510, 510, 540, 540, 564, 564]}}, "density_of_states": {"bin_width_cm-1": 40, "percent_of_modes": [1, 9, 14, 13, 10, 10, 10, 7, 8, 6, 2, 1, 5, 3, 0]}, "mean_frequency_cm-1": 233, "mean_frequency_by_element_cm-1": {"Sr": 121, "La": 138, "O": 309}, "debye_temperature_of_the_mean_frequency_K": 448, "widest_gap_cm-1": 30, "branch_groups": [{"branches": 76, "range_cm-1": [0, 428], "kinetic_energy_percent": {"O": 53, "La": 31, "Sr": 16}}, {"branches": 8, "range_cm-1": [458, 568], "kinetic_energy_percent": {"O": 96}}], "zero_point_energy_meV_per_atom": 43.4, "vibrational_free_energy_meV_per_atom": {"50 K": 43, "100 K": 40, "200 K": 25, "298 K": 1, "600 K": -115, "1000 K": -326}, "vibrational_entropy_J_per_K_mol_atoms": {"50 K": 2.6, "100 K": 8.6, "200 K": 19.7, "298 K": 28.0, "600 K": 44.3, "1000 K": 56.7}, "isochoric_heat_capacity_J_per_K_mol_atoms": {"50 K": 5.4, "100 K": 12.3, "200 K": 19.3, "298 K": 22.0, "600 K": 24.1, "1000 K": 24.6}, "isochoric_specific_heat_at_298_K_J_per_g_K": 0.358, "mean_on_site_force_constant_N_per_m": {"Sr": 92, "La": 203, "O": 103}, "rms_displacement_along_one_axis_at_298_K_Å": {"Sr": 0.099, "La": 0.077, "O": 0.102}, "rms_displacement_along_one_axis_at_0_K_Å": {"Sr": 0.044, "La": 0.034, "O": 0.064}, "rms_displacement_by_axis_at_298_K_Å": {"Sr": {"a": 0.096, "b": 0.107, "c": 0.094}, "La": {"a": 0.081, "b": 0.067, "c": 0.082}, "O": {"a": 0.11, "b": 0.095, "c": 0.102}}}, "ground_state": {"method": "r²SCAN", "program": "dft", "energy_above_hull_meV_per_atom": 43, "magnetic_order": "none"}, "notes_on_the_results": {"notes": ["The zone's boundary is listed only where a wave doubles the cell. The softest mode there has 66% of its kinetic energy on La, 21% on Sr and 13% on O, and moves the atoms mostly along a.", "The remaining notes are on the crystal's structure and ground state.", "Learned potentials relaxed some other structures of this formula and put them higher, and DFT didn't calculate them, so one may still be lower."]}, "run_times": {"this_property": ["r²SCAN single point (28 atoms, 32 k-points): 31 s on 4 vCPUs (AMD EPYC).", "r²SCAN single point, 114 runs: from 10 s (28 atoms, 32 k-points) to 46 s (56 atoms, 16 k-points) on 16 vCPUs, summing to 59 min.", "r²SCAN DFPT permittivity and Born charges with their ground state (28 atoms, 20 k-points, further k-points of its own for the field's response): 31 s on 16 vCPUs (AMD EPYC).", "phonopy, phonon spectrum and thermal properties from given force constants (28 atoms): 9 s on 4 vCPUs (Intel Xeon).", "phonopy, phonon density of states from given force constants (28 atoms): 2 s on 4 vCPUs (Intel Xeon).", "phonopy, phonon dispersion from given force constants (28 atoms): 2 s on 4 vCPUs (Intel Xeon).", "Together these used 16 vCPU-hours."]}}